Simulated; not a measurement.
{"material": "amorphous Si₇₄C₂₆ at 2.414 g/cm³", "nominal_atomic_percent": {"C": 26.0, "Si": 74.0}, "how_its_cells_were_made": "Learned potentials (NEPs) cooled 6 melts of about 100 atoms (starting temperature 2900 to 3700 K) at 6.6 to 28 K/ps, at the stated density. Of several coolings of each, the amorphous one of lowest energy was annealed by the learned potential PET-MAD. The amorphous ones were 6 from the NEP fitted to PBEsol. VASP, in r²SCAN+rVV10 without spin, then relaxed each glass's atoms at 0 K. Springs hindered gas molecules from forming while it was hot. The density is an input. So fast a quench leaves far more dangling bonds than a real film has, and the composition may really crystallise or unmix.", "cell": "Number 1 of 6. One cell's values scatter about the glass's.", "atoms_in_the_cell": {"C": 26, "Si": 74}, "structure": {"method": "A learned potential's quench, last relaxed in r²SCAN+rVV10 by our DFT code.", "cubic_cell_side_angstrom": 11.803, "positions_angstrom": {"C": [[6.83, 0.89, 2.73], [8.31, 10.32, 9.29], [6.63, 8.81, 11.28], [7.67, 7.61, 8.62], [5.93, 3.88, 3.06], [6.8, 0.49, 7.63], [6.11, 11.8, 10.82], [5.39, 7.43, 6.38], [4.97, 6.97, 9.3], [6.5, 2.57, 5.63], [4.66, 10.99, 5.82], [8.87, 2.94, 3.73], [8.64, 11.14, 0.48], [9.76, 11.79, 7.07], [10.5, 8.77, 7.89], [9.87, 8.14, 10.83], [4.02, 1.94, 3.95], [8.91, 1.34, 9.83], [8.56, 5.61, 2.2], [7.69, 5.28, 5.25], [6.47, 4.79, 7.74], [11.16, 10.88, 10.36], [9.17, 2.93, 6.99], [5.42, 9.72, 8.54], [7.71, 9.58, 6.31], [4.3, 4.77, 5.59]], "Si": [[7.3, 1.63, 10.95], [3.32, 4.74, 7.26], [4.92, 7.23, 2.32], [10.14, 6.32, 10.29], [0.88, 4.87, 0.28], [9.15, 10.09, 7.59], [2.36, 2.5, 3.21], [0.78, 4.81, 7.58], [0.89, 5.66, 3.89], [10.04, 2.65, 5.22], [3.76, 0.88, 5.57], [6.58, 11.09, 9.09], [0.42, 0.44, 9.5], [4.52, 5.01, 2.41], [1.44, 8.08, 9.83], [9.98, 2.19, 2.33], [6.6, 6.13, 9.07], [3.99, 6.97, 7.75], [8.17, 1.04, 1.3], [0.16, 8.5, 6.58], [5.4, 2.1, 2.5], [10.59, 2.29, 10.1], [4.39, 10.08, 4.17], [0.32, 1.43, 3.39], [11.52, 0.78, 7.29], [6.62, 7.42, 0.71], [0.65, 5.83, 9.87], [5.51, 1.78, 7.06], [8.59, 8.63, 4.76], [3.9, 10.4, 7.61], [8.12, 8.66, 10.11], [7.6, 1.57, 4.37], [6.81, 10.5, 0.32], [0.14, 10.99, 0.27], [10.33, 8.18, 0.9], [9.38, 7.11, 8.02], [10.73, 3.43, 0.42], [4.6, 7.81, 4.67], [9.04, 5.06, 0.43], [7.78, 4.5, 3.47], [7.63, 3.87, 6.55], [5.09, 3.64, 8.44], [5.77, 3.42, 10.73], [2.46, 10.86, 0.66], [2.78, 3.83, 1.31], [2.88, 0.3, 9.1], [6.65, 11.16, 6.03], [9.31, 11.39, 10.45], [5.09, 3.36, 4.67], [9.52, 0.34, 5.24], [2.71, 7.93, 1.69], [1.21, 0.42, 5.45], [6.24, 10.86, 2.75], [9.16, 6.48, 5.74], [0.58, 6.76, 1.71], [3.03, 8.85, 11.35], [8.59, 1.24, 7.89], [10.07, 10.47, 1.56], [3.31, 5.8, 4.3], [10.12, 10.3, 3.92], [0.58, 10.03, 4.69], [5.09, 8.61, 10.09], [2.33, 9.91, 2.98], [2.29, 8.59, 7.67], [6.94, 5.36, 11.27], [10.91, 3.07, 7.86], [8.44, 7.43, 2.32], [11.58, 6.28, 5.85], [5.96, 5.7, 6.13], [11.13, 9.09, 9.72], [4.31, 2.37, 0.39], [4.19, 0.39, 11.01], [0.52, 3.45, 4.67], [6.53, 8.55, 7.41]]}}, "density": {"method": "It's an input.", "g_per_cm3": 2.41}, "pressure": {"method": "The static pressure at that density, in r²SCAN+rVV10 by our DFT code.", "known_error": "It was within 1.5 GPa of VASP's in 19 films. It depends on the quench, and isn't a prediction of a deposited film's stress.", "gpa": -6.0}, "thermal_conductivity": {"method": "Calculated by the harmonic theory of Allen and Feldman, in r²SCAN+rVV10 without spin, by our plane-wave PAW DFT code. That relaxed the cell's atoms again at its volume, to 0.003 eV/Å, and found its force constants by perturbation theory, at 500 eV and the k-point (¼, ¼, ¼). They were interpolated to 4×4×4 wavevectors. The long-ranged forces of the Born charges are left out in this cell, where the filled and empty levels at that k-point, which may be a defect's, lie within 0.5 eV, and the levels there are smeared by 0.05 eV. A mode's diffusivity sums its couplings to the others by the heat flux, and we gave that sum's delta function a Gaussian's standard deviation of 1.3 meV, which is four spacings of the lower half of the modes. The modes have Bose–Einstein statistics, and the structure is frozen at every temperature. Anharmonicity, the long free paths of sound waves, any electrons' heat and a film's interfaces are left out.", "known_error": "It failed its check, and can read far too low. For 17 films of silicon nitride, silicon and carbon at room temperature, it gave a median 0.7 of the measured value, and 0.4 to 1.0 for eight in ten. It told them apart no better than one constant does. Hydrogenated silicon came out at a third of the measured value, and a bulk diamond-like carbon at under a tenth. Three carbon films read 0.8 to 1.5 at room temperature, and 0.4 to 0.9 at 100 K.", "cautions": ["Some of these results are doubtful; see the notes after them."], "at_300_k_w_per_m_k": 0.793, "along_x_y_and_z_at_300_k_w_per_m_k": [0.785, 0.751, 0.844], "by_temperature_w_per_m_k": {"100 K": 0.412, "150 K": 0.583, "200 K": 0.688, "250 K": 0.752, "300 K": 0.793, "400 K": 0.841, "500 K": 0.865, "600 K": 0.879}, "notes_on_the_results": {"cautions": ["In this cell, halving or doubling the Gaussian changes the value at 100 K by 18%."]}}, "run_times": ["r²SCAN+rVV10 relaxation, perturbation theory and Allen–Feldman sums in our DFT code (100 atoms): 690 s on 16 vCPUs (AMD EPYC)."]}